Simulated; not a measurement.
{"formula": "SiC", "space_group": "F-43m", "property": "point defect", "of": {"defect": "Ni on C's site"}, "method": {"name": "r²SCAN supercell at one k-point, searched from several starting structures in PBEsol, corrected for its size, and set against HSE06's band edges, with the energies of the states that are stable or nearly so from a larger supercell of 144 atoms", "program": "VASP 6.6.1, with our DFT code for the band edges and the permittivity, and pydefect 0.10.1 for the correction", "known_error": "Twenty-nine levels of Ti to Cu, nearly all in tetrahedral semiconductors, were 0.2 eV from measured ones on average, but both in gaps of over 3.5 eV were 0.8 too high; formation energies were 0.5 eV off for Schottky and Frenkel pairs, nearly all in halides, and a like calculation of neutral oxygen vacancies was 0.8 eV off; those tests had no larger supercell. This method failed a later check on 3d metals on a host atom's site, though it would have passed without the cases in Ge. It missed 8 of 35 measured levels, and we allowed at most a fifth. With each missed one put at a band edge, it was off by 19% of the gap on average, and a guess of mid-gap by 23%. That leaves out 10 more, which it hadn't been run for. Of the 19 in hosts other than Ge it missed 1, and was off by 10%, against that guess's 24%."}, "notes": ["Where Ni has a partly filled d or f shell, its levels are less sure, since r²SCAN misplaces such a shell.", "Only the nearest neighbours are listed, so longer bonds may be left out.", "The remaining notes are on the crystal's structure and ground state.", "The gap in r²SCAN is typically 20 to 30% too narrow, by our tests."], "caution": "Some of these results are doubtful; see the notes after them.", "structure": {"cell": {"a": 4.356}, "sites": [["Si", "4a", 0, 0, 0], ["C", "4c", 0.25, 0.25, 0.25]], "relaxed_in": "r²SCAN", "starting_structure": "a measured one from the Crystallography Open Database"}, "values": {"host_band_gap_eV": 2.23, "stable_charges": null, "transition_levels": [{"charges": "+2/+1", "above_valence_band_eV": null, "below_conduction_band_eV": null}, {"charges": "+1/0", "above_valence_band_eV": null, "below_conduction_band_eV": null}], "formation_energy_with_fermi_level_at_valence_band_top_eV": {"+2": 1.8, "+1": null, "0": 5.5, "-1": 8.25}, "formation_energy_with_fermi_level_in_mid_gap_eV": null, "growth_for_these_energies": {"favours_the_defect": "most", "chemical_potentials_from_elements_at_0_K_eV": {"Ni": -0.64, "C": -0.28}, "in_equilibrium_with": ["solid NiSi from the Materials Project"]}, "unpaired_electrons": {"+2": 0, "+1": 1, "0": 0}}, "ground_state": {"method": "r²SCAN", "program": "our DFT code", "energy_above_hull_meV_per_atom": 0, "magnetic_order": "none"}, "notes_on_the_results": {"notes": ["Charges from +2 to −4 were calculated, in a supercell of 72 atoms whose images lie 9.7 Å apart. There, at one mean-value k-point, away from Γ, VASP relaxed 38 defect structures with PBEsol, and then, with r²SCAN, the best at each charge that the defect held. A relaxation stops, often at its first step in the second functional, once it is predicted to gain under 4 meV more in the first or 8 meV in the second, and that gain is counted. One that runs out of steps may have up to 50 meV left. The size correction (after Kumagai and Oba) uses a static permittivity of 9.8.", "Aligned by the mean electrostatic potential, HSE06's valence-band top lies 0.50 eV below r²SCAN's, and its conduction-band bottom 0.01 eV above r²SCAN's, whose gap is 1.72 eV with the supercell's settings. Unless it is said below, a deep level stays put while those edges move, so its depth changes by that edge's shift.", "With r²SCAN, VASP also relaxed the states that are stable or nearly so in a larger supercell, of 144 atoms whose images lie 12.7 Å apart, and corrected them likewise. That changed their energies by −0.11 eV at +2, −0.01 eV at +1, −0.08 eV at +1 with the electron trapped and +0.08 eV at 0. The results include those changes, while the structures, the relaxation that follows a capture and any other state's energy are the first cell's. Counting from the valence-band top, the first cell alone gave (+2/+1) at 1.54 eV; (+1/0) at 1.97 eV. Not all of that is settled. A still larger cell might move the formation energy by up to as much again, either way.", "The charges' crossing (+2/0) lies 1.85 eV above the valence-band top.", "At a charge of 0, it has 4 Si at 2.06 to 2.14 Å, where C had 4 Si at 1.89 Å, and lies 0.3 Å off the site. At a charge of +2, it has 6 Si at 2.12 to 2.56 Å and 3 C at 2.12 Å, where C had 4 Si at 1.89 Å (of which 1 Si is now 3.43 Å away), and lies 1.4 Å off the site. At a charge of +1 the defect has the localised electron. 32% of its orbital is on one Si, with 13% on one Ni nearby. The Si's 3 bonds to C, of 1.84 Å, lengthen by 0.04 Å.", "The following capture's numbers are only for information, and aren't settled, since the energy of one of its two charges isn't. At a charge of +1 the defect can capture a hole from the valence-band top, which frees 1.63 eV. The atoms then move, by 1.3 amu^½ Å in mass-weighted distance, and give 0.40 eV to phonons, so the emission peaks at 1.23 eV. Of that relaxation, 0.12 eV is the correction for the cell's size, mostly for the ions' polarisation beyond it. The motion and its forces are only those within the cell. By the forces that set off that motion, the phonons' mean energy is 73 meV, and so the Huang–Rhys factor is 5.5. That makes the band 0.40 eV wide at half its height in the cold, and 0.43 eV at 300 K. The two states' parabolas cross 0.94 eV up, which is the classical barrier to capture without light. Any error in HSE06's gap passes into these energies.", "At a charge of +1 the electron is loosely trapped. In our tests such ones came out up to 1.1 eV deeper than in HSE06, so that charge's energy and levels aren't settled. That charge may be the lowest in mid-gap, so the energy there isn't settled.", "These numbers aren't settled, and are only for information. The charges that came out stable are +2, +1 and 0. With the Fermi level at the valence-band top, the formation energy came out at 3.43 eV at a charge of +1. A localised carrier's energy is from an orbital of the distorted cell without it, and moves with its band edge from r²SCAN to HSE06. Counted from the valence-band top, the runs put the level (+2/+1) at 1.63 eV and the level (+1/0) at 2.07 eV. In mid-gap the formation energy came out at 4.03 eV.", "With the Fermi level at the valence-band top, the formation energy is 11.57 eV at a charge of −2, 15.43 eV at −3 and 19.62 eV at −4. By these runs those charges are never stable, and in a larger cell the defect may not keep them.", "This defect has settled charges or levels only in HSE06, so no other functional confirms them. The defect wasn't calculated in DD-RSH-CAM.", "Across a series of dopants on C's site in this crystal, r²SCAN, HSE06 and DD-RSH-CAM only partly agree on the trend of the levels that all three give as values. Among 7 dopants, 14 pairs of those levels have the same charges and lie at least 5% of the gap apart in some functional, and all three put 10 of these pairs in the same order. That leaves out any level that one of them doesn't settle, on which they may agree less. On whether a dopant can turn positive, negative, both or neither anywhere in the gap, they agree for 7 of the 7 whose stable charges all three give."]}, "run_times": {"this_property": ["Our DFT code, r²SCAN single point (2 atoms, 432 k-points): 3 s on 4 vCPUs (AMD EPYC).", "Our DFT code, HSE06 single point with band energies (2 atoms, 432 k-points, bands at 1 k-point): 4 s on 16 vCPUs (AMD EPYC).", "Our DFT code, r²SCAN single point with band energies (2 atoms, 10×10×10 k-mesh, bands at 4 k-points): 3 s on 4 vCPUs (AMD EPYC).", "Our DFT code, r²SCAN DFPT Γ-point phonons, permittivity and Born charges with their ground state (2 atoms, 432 k-points, further k-points of its own for the field's response): 5 s on 4 vCPUs (AMD EPYC).", "pydefect, finite-size charge corrections, 49 runs: 1 to 3 s each on 4 vCPUs, summing to 1.7 min.", "Its runs, timed or not, include those on the perfect crystal, and any on an element, but not those behind its hull of competing phases."]}}